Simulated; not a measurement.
{"formula": "Na2BaNp2O7", "space_group": "I4/mmm", "property": "relaxed structure and formation energy", "method": {"name": "r²SCAN", "program": "dft", "known_error": "On compounds of Pa to Cm in our tests, with or without rVV10, it missed over 50 measured formation enthalpies by 0.07 to 0.08 eV per atom and 147 volumes by 2.2% on average."}, "notes": ["A learned potential took the relaxation's first steps, and DFT finished it. No distortion of lower symmetry was looked for, except any that an order of spins or orbitals brings, so the crystal may be unstable against one.", "The values with spin–orbit coupling rest on a further run, with no atom moved and the spins started along c. All the others leave it out. With Pa to Cm we haven't tested the coupling's effect on the formation energy against measurement, and it can differ much between functionals and between programs.", "The hull is built from a list of measured and predicted phases of these elements, in the same method. Most of those were relaxed by a learned potential and then loosely by DFT, which in a few left the potential's cell as it was.", "In our tests the cohesive energies of Th to Cm missed by up to 1 eV per atom.", "A label such as O1 counts that element's sites, in the structure's order.", "The formation energy is relative to bcc Na, bcc Ba, α-Np and O₂ molecules.", "Our list of phases has no other structure of this formula, so none was compared.", "A partly filled 5f shell has several states in r²SCAN, and a calculation can end in one that is up to 0.1 eV per atom above the lowest, with another gap and another ranking of the magnetic orders.", "The moments on neptunium are the spins alone, without the orbital moment, which opposes the spin and is usually as large or larger. The real moments on neptunium, and their order, may be quite different, or they may vanish.", "Neptunium has no stable isotope, so this crystal is radioactive.", "With spin–orbit coupling a gap in r²SCAN is usually too narrow, so it needn't be nearer the real one than the gap without.", "r²SCAN can choose the wrong magnetic order, or give one to a crystal that really has none."], "structure": {"cell": {"a": 4.376, "c": 19.525}, "sites": [["Na", "4d", 0, 0.5, 0.25], ["Ba", "2a", 0, 0, 0], ["Np", "4e", 0, 0, 0.39], ["O", "2b", 0, 0, 0.5], ["O", "4e", 0, 0, 0.2885], ["O", "8g", 0, 0.5, 0.1006]], "relaxed_in": "r²SCAN", "before_relaxation": {"source": "a calculated one from the Alexandria database", "space_group": "I4/mmm", "cell": {"a": 4.366, "c": 20.101}, "sites": [["Na", "4d", 0, 0.5, 0.25], ["Ba", "2a", 0, 0, 0], ["Np", "4e", 0, 0, 0.3917], ["O", "2b", 0, 0, 0.5], ["O", "4e", 0, 0, 0.2917], ["O", "8g", 0, 0.5, 0.0995]]}}, "values": {"formation_energy_eV_per_atom": -2.976, "energy_above_hull_meV_per_atom": 47, "cohesive_energy_eV_per_atom": 5.71, "band_gap_eV": 0.58, "gap_is_direct": false, "least_direct_gap_eV": 0.86, "density_g_per_cm3": 6.83, "volume_Å3_per_atom": 15.58, "magnetic_order": "antiferromagnetic", "kind_of_order_is_decided_in_this_method": true, "net_moment_μB_per_formula_unit": 0.0, "formation_energy_with_spin_orbit_eV_per_atom": -3.0, "band_gap_with_spin_orbit_eV": 0.34, "dimensions_of_bonding": 3, "is_polar": false, "nearest_neighbours_Å": {"Np–O": 1.98, "Na–O": 2.31, "Ba–O": 2.94}, "neighbours": {"Na": "6 O (4 at 2.31 and 2 at 2.92 Å)", "Ba": "12 O (8 at 2.94 and 4 at 3.09 Å) [BaO₁₂ cuboctahedron]", "Np": "6 O (1 at 1.98, 1 at 2.15 and 4 at 2.20 Å) [NpO₆ octahedron, uneven bonds, angles 85 to 95°]", "O1": "2 Np at 2.15 Å (180° apart) and 4 Ba at 3.09 Å", "O2": "1 Np at 1.98 Å and 4 Na at 2.31 Å", "O3": "2 Np at 2.20 Å (170° apart), 1 Na at 2.92 Å and 2 Ba at 2.94 Å"}, "shortest_distances_of_other_pairs_Å": {"Na–Na": 3.09, "Na–Np": 3.5, "Ba–Np": 3.77}, "lowest_mixture_of_other_formulas": [{"formula": "Na4NpO5", "space_group": "I4/m", "share_of_atoms": 0.417, "formation_energy_eV_per_atom": -2.438, "structure_is_from": "the Materials Project"}, {"formula": "Ba2NpO5", "space_group": "C2/c", "share_of_atoms": 0.333, "formation_energy_eV_per_atom": -3.254, "structure_is_from": "Alexandria"}, {"formula": "NpO2", "space_group": "Fm-3m", "share_of_atoms": 0.25, "formation_energy_eV_per_atom": -3.689, "structure_is_from": "the Materials Project"}], "energy_above_that_mixture_meV_per_atom": 47}, "notes_on_the_results": {"notes": ["Through its 6 O, Na shares edges with 4 Na and 4 Np, and corners with 4 Na (Na–O–Na 142°) and 4 Ba. Through its 12 O, Ba shares faces with 4 Ba and 8 Np, and corners with 8 Na and 4 Ba. Through its 6 O, Np shares faces with 4 Ba, edges with 4 Na, and corners with 5 Np (Np–O–Np 170 to 180°).", "A distortion to a lower symmetry strains the crystal by up to 0.7% and shifts atoms by up to 0.03 Å, which is averaged out in the structure that is given. Before that averaging, Np has 6 O at 1.98 to 2.21 Å.", "The band gap is indirect, from the zone-boundary point k = (0, 0, 1) to the zone-boundary point k = (0.5, 0.5, 0). The least direct gap lies at Γ. r²SCAN puts the filled 5f levels of neptunium too high and the empty ones too low, so the real gap may be much wider than r²SCAN's, as it was by 1.5 to 2 eV in our tests of three dioxides. Here k is in the reciprocal axes of the conventional cell."]}, "run_times": {"relaxation_and_ground_state": ["The learned potential PET-OMat, first guess at the structure, which DFT may not use (12 atoms): 7 s on 4 vCPUs (AMD EPYC).", "r²SCAN single point, 7 runs: from 14 s (12 atoms, 144 k-points, light settings) to 81 s (24 atoms, 72 k-points, spin-polarised, light settings) on 4 vCPUs (Intel Xeon), summing to 5.6 min.", "r²SCAN single point, 21 runs (spin-polarised): from 18 s (12 atoms, 64 k-points) to 2.9 min (24 atoms, 100 k-points, light settings) on 16 vCPUs, summing to 24 min.", "r²SCAN relaxation, 3 runs (spin-polarised): from 90 s (12 atoms, 243 k-points, 9 steps) to 3.1 min (24 atoms, 60 k-points, 7 steps) on 16 vCPUs (Intel Xeon), summing to 7.6 min.", "r²SCAN single point with band energies, 2 runs (12 atoms, 200 k-points, spin-polarised): 97 s (bands at 17 k-points) and 99 s (bands at 164 k-points) on 16 vCPUs (Intel Xeon).", "r²SCAN single point with band energies (12 atoms, 64 k-points, bands at 10 k-points, spin-polarised): 2.1 min on 4 vCPUs (Intel Xeon).", "r²SCAN+SOC single point with band energies, 2 runs (12 atoms, 64 k-points): 2.5 min (bands at 10 k-points) and 11 min (with a search for the band edges over many further k-points) on 16 vCPUs (Intel Xeon).", "Together these used 14 vCPU-hours."]}}